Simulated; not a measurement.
{"defect": "a dangling bond on Si, backed by three Si (a centre of the Pb family)", "passivant": "Cl", "place": "0.8 Å into the Si from interface 2, Si(110) under SiO₂", "stack": "SiO₂ on Si(110)", "series": ["one dangling bond's passivants (at H124, a dangling bond on Si, backed by three Si (a centre of the Pb family)) in a stack of SiO₂ on Si(110), by the passivant", "Cl on the dangling bonds in a stack of SiO₂ on Si(110)", "Cl, at the dangling bond that H124 leaves in a stack of SiO₂ on Si(110), and in stacks of the same bonding, by the channel's share of Ge"], "model": "The clean cell has 231 atoms and is 10.9 × 11.5 Å in the plane. It repeats 19 Å of Si and 12 Å of amorphous SiO₂, with no vacuum. In the plane the Si has r²SCAN's lattice constant (a = 5.444 Å). The film is one small, fully bonded network of about 2.3 g/cm³, which stands in for the glass. The channel's atoms with one, two and three bonds to O number 10, 1 and 0 at interface 1, and 10, 0 and 0 at interface 2. The cell is one of 48 networks that were annealed by switching bonds under a model of springs, with six H atoms on chosen sorts of site. The learned potential PET-MAD relaxed the lowest, and r²SCAN chose among eight for a low energy, a clean gap, a small field in the channel and a usual density. The cell was aged until 47 anneals and pushes with PET-MAD proposed nothing that r²SCAN put 0.01 eV lower. r²SCAN then relaxed its atoms and its period. A real interface has many local structures, and this is only one.", "method": "Plane-wave PAW DFT in our DFT code, with waves that fade out about a cutoff of 510 eV and end at 561, the one k-point (¼, ¼, ¼) and 0.01 eV of Gaussian smearing. The meta-GGA r²SCAN and the screened hybrid HSE06 each relaxed all the atoms, at a fixed lattice. The learned potential PET-MAD, which knows no charge, relaxed 10 starts of the bare defect and 40 with the passivant, and proposed their forms. Rough neutral single points, and then the relaxed states' orbitals, suggested which charges could be stable with the Fermi level between about -1.6 and 2.7 eV on HSE06's scale below. No charge past ±4 was tried, nor past ±2 in a cell that differs from the clean one only by an O atom or an added H. r²SCAN relaxed the likeliest forms, and any that were built by rule, with the charge +1, 0 or −1 when bare and 0 with the passivant. In each charge that the passivated one held, it also relaxed any new form among the lowest two that another learned potential found from those forms and 32 or more distortions. For the passivated defect that search had two rounds, whose starts and forms are counted together, repeats included. The second had more and other distortions, and handed up to twice as many forms to r²SCAN. HSE06 relaxed the lowest of them, and further starts. Each charge's lowest state was then solved again with a free spin and a search for lower electronic states. A charge counts only if it stays at the defect, and its periodic images are removed by this study's own solution of Komsa and Pasquarello's model for layered dielectrics. The single points are only of the charges that HSE06 holds. So small a cell can't show a shallow level. A layer's band edges are calculated apart, in the same functional on a k-mesh, and lined up by the potential at its inner atoms. They are the bulk material's, and lack a thin layer's confinement, though a monolayer's are those of the lone sheet. A crystal's have r²SCAN's shift from spin–orbit coupling, which nothing else has, and a glass's lie in the tails of its bands. No energy has vibrations or temperature.", "known_errors": "Against 10 measured activation energies of H₂'s reaction with dangling bonds and of the H's loss, with zero-point terms, HSE06 was 0.35 eV off on average (16% of their size). That missed our marks, but beat predicting no change between like cases. The others' mean misses were: HISS 0.36 eV (17%), r²SCAN 0.39 eV (18%). At the Si and Ge of a channel, its barriers counted from H₂ in the gas were on average 0.33 eV too low (21%), and its energies to free an H atom 0.48 eV too high (18%). Some of the measured barriers count from H₂ dissolved in the oxide, which could move that first error by 0.1 eV (6%) either way. Those are all in Si, SiGe, SiC or SiO₂, and no other material's, passivant's or step's energy was checked. r²SCAN's anharmonic X–H stretches were on average 2.6% from 12 measured ones, some of them on free surfaces. That failed our check, as it did no better between like cases than predicting no change. Against 10 measured levels of dangling bonds at Si and SiC under SiO₂, HSE06 was 0.58 eV off on average (28% of the gap). That failed our check, as it did no better between like cases than predicting no change. On Si its +1/0 levels were on average 0.31 eV too low (28%), and its 0/−1 levels 0.13 eV too high (12%). On SiC those of a C adatom over a second-layer C, which may not be the measured centre, were 2.01 eV too high (62%). Against 46 measured levels of main-group defects in bulk crystals, placed in the middle of such stacks' channels, HSE06 gave a value for 43, and was 0.13 eV off on average (7% of the gap). That missed our marks, but beat predicting no change between like cases. Against 24 measured levels of transition metals placed likewise, HSE06 was 0.18 eV off on average (13% of the gap). That passed our check. Against 9 measured levels in insulators, which are less surely assigned, HSE06 gave a value for 7, and was 0.54 eV off on average (8% of the insulator's calculated gap), mostly too low. That missed our marks, but beat predicting no change between like cases. Against 36 measured valence offsets at insulators, HSE06 was 0.73 eV off on average (36% of their size), mostly too low. That missed our marks, but beat predicting no change between like cases. HSE06's isotropic hyperfine couplings were a median of 22% from 9 measured ones. That missed our marks, but beat predicting no change between like cases. This stack's HSE06 barrier for holes from Si into amorphous SiO₂, as a mean over its interfaces, is 0.91 eV (20%) under the median of 4 laboratories' measurements. This stack's HSE06 barrier for electrons from the valence edge of Si into amorphous SiO₂, as a mean over its interfaces, is 0.33 eV (8%) under the median of 2 laboratories' measurements. A 4×4 k-mesh moved r²SCAN's formation energies of seven defects by up to 0.03 eV (about 1%) in a stack on Si that is 12 Å wide, and a Si vacancy's by 0.18 eV (about 5%) in one of 11 Å. The search for forms had one round unless the method says two, and it can miss a lower one, above all in a glass. After one round, a harder search put some charge over 0.1 eV lower in r²SCAN in 18 of 70 random defects, by 0.55 eV on average (19% of those formation energies) and up to 1.3. After two, a third round did so in 8 of 50 others, by 0.47 eV on average (23% of those formation energies) and up to 1.0. A state with fewer than two unpaired electrons had our DFT code's light search for lower electronic states, and its standard one lowered none of 180 such states. In 139 defects, VASP's r²SCAN levels on the same structures differed by 0.02 eV on average (0.8% of the first layer's HSE06 gap). In 73 cases drawn at random, a wider search from another seed found a passivated form over 0.1 eV lower in r²SCAN for 21, by up to 3.44 eV (74% of its binding energy). In 69 cases, VASP's r²SCAN binding energy on the same structures differed by 0.03 eV on average (0.5%).", "notes": ["The stack was built round an H atom at this site, so a larger passivant may have less room than one that was there as the insulator grew.", "In each charge the search preferred forms in which the passivant stays as a cap on that atom. One with other bonds can be lower.", "Bare: At a level outside the gap of Si, one of the two charges would in time give its carrier to those bands. It stays at the defect here, since this thin cell's gap is wider or its own atoms hold it.", "With the passivant: No other charge was run, as no form had an orbital at the defect that could take one in that range. This cell can't show a shallow level."], "conventions": "Edges, levels and orbitals count from each functional's own valence edge of Si, where that layer comes nearest to the bare defect. A built-in field makes that edge vary with depth, which moves any energy that changes the charge. A binding energy is what it takes to remove the passivant, and a reaction energy is negative where passivation gives energy off. An energy at an edge or at mid-gap has the Fermi level there in Si, and each defect in its lowest held charge. Atoms keep their numbers in the clean stack, added ones follow those, and z runs across the layers. Each near atom is at its periodic image nearest the defect, so a bond may cross the cell's edge. An IAO charge is an atom's charge in our DFT code's intrinsic atomic orbitals.", "band_edges_eV": {"HSE06": {"Si": {"valence": 0.0, "conduction": 1.13}, "amorphous SiO₂": {"valence": -3.6, "conduction": 3.87}}, "HISS": {"Si": {"valence": 0.0, "conduction": 1.41}, "amorphous SiO₂": {"valence": -4.09, "conduction": 4.45}}, "TASK": {"Si": {"valence": 0.0, "conduction": 1.0}, "amorphous SiO₂": {"valence": -3.38, "conduction": 5.11}}, "r²SCAN": {"Si": {"valence": 0.0, "conduction": 0.76}, "amorphous SiO₂": {"valence": -3.02, "conduction": 3.34}}, "G₀W₀ from HSE06, in the bulk crystal, on HSE06's scale, with no like correction to the defect's levels": {"known_error": "G₀W₀'s edges aren't shown to be better than the hybrids'. It has no vertex terms or vibrations, its gap of Si is 1.41 eV, or 26% over the 1.12 measured at room temperature, and a start from r²SCAN made seven crystals' gaps 6 to 15% narrower.", "Si": {"valence": -0.55, "conduction": 0.86}}}, "binding_energy_eV": {"against a free Cl atom": {"with both in charge 0": {"HSE06": 2.91, "HISS": 3.0, "r²SCAN": 3.05}, "at the valence edge": {"HSE06": 2.74, "HISS": 2.75, "r²SCAN": 3.05}, "at mid-gap": {"HSE06": 2.91, "HISS": 3.0, "r²SCAN": 3.05}, "at the conduction edge": {"HSE06": 2.91, "HISS": 3.0, "r²SCAN": 3.05}}}, "reaction_energy_at_mid-gap_eV": {"exchanging atoms with Cl₂ molecules": {"HSE06": -1.6, "HISS": -1.79, "r²SCAN": -1.75}, "from HCl, giving off 1/2 H₂": {"HSE06": -0.62, "HISS": -0.77, "r²SCAN": -0.78}}, "effect on the gap of Si": {"bare, it has a deep level in the gap; with the passivant, it is neutral across the gap": ["HSE06", "HISS"], "bare, it is neutral across the gap; with the passivant, it is neutral across the gap": ["r²SCAN"]}, "lowest_held_charges_as_the_Fermi_level_rises_through_that_gap": {"bare": {"HSE06": ["+1", "0"], "HISS": ["+1", "0"], "TASK": ["0"], "r²SCAN": ["0"]}, "passivated": {"HSE06": ["0"], "HISS": ["0"], "r²SCAN": ["0"]}}, "charge_transition_levels_eV": {"bare": {"+1/0": {"HSE06": 0.16, "HISS": 0.25, "TASK": -0.07, "r²SCAN": -0.06}, "0/−1": {"HSE06": 1.14, "HISS": 1.47, "TASK": 1.03, "r²SCAN": 0.89}}, "passivated": "No deep level was found."}, "agreement_of_the_functionals": {"spread_of_the_binding_energy_at_mid-gap": "0.14 eV, or 5% of HSE06's binding energy", "all_give_the_reaction_with_the_elements_one_sign": true, "all_give_one_effect_on_the_gap": false}, "bare_at_mid-gap_in_HSE06": [{"charge": "0", "net_spin_moment_mu_B": 1, "atoms": [{"atom": "Si8", "bonds_angstrom": {"Si19": 2.329, "Si4": 2.33, "Si9": 2.338}, "bond_angles_degrees": [109.4, 110.2, 116.4], "iao_charge": -0.09, "iao_charge_in_the_clean_stack": 0.01}], "largest_move_of_a_host_atom_angstrom": {"within 5 Å": 0.06, "beyond": 0.05}, "hirshfeld_spins": {"Si8": 0.56}, "hyperfine_couplings_MHz": [{"atom": "Si8", "isotope": "Si-29", "isotropic": -291.7, "principal_values": [-431.9, -222.4, -220.9]}, {"atom": "Si17", "isotope": "Si-29", "isotropic": -35.1, "principal_values": [-44.0, -31.2, -30.1]}, {"atom": "Si13", "isotope": "Si-29", "isotropic": -32.0, "principal_values": [-40.3, -28.6, -27.0]}, {"atom": "Si19", "isotope": "Si-29", "isotropic": 12.8, "principal_values": [11.4, 12.4, 14.5]}], "localised_orbitals": [{"eV": -0.03, "spin": "up", "filling": 1.0, "share_on_the_near_atoms": 0.67, "largest_shares": {"Si8": 0.33}}, {"eV": 1.42, "spin": "down", "filling": 0.0, "share_on_the_near_atoms": 0.63, "largest_shares": {"Si8": 0.32}}], "included_correction_for_periodic_images_eV": 0.0}], "passivated_in_HSE06": [{"charge": "0", "net_spin_moment_mu_B": 0, "atoms": [{"atom": "Cl232", "bonds_angstrom": {"Si8": 2.043}, "iao_charge": -0.24}, {"atom": "Si8", "bonds_angstrom": {"Cl232": 2.043, "Si4": 2.324, "Si19": 2.341, "Si9": 2.346}, "bond_angles_degrees": [98.5, 106.2, 108.4, 110.3, 111.9, 119.8], "iao_charge": 0.21, "iao_charge_in_the_clean_stack": 0.01}], "new_bonds_angstrom": {"Si8–Cl232": 2.04}, "largest_move_of_a_host_atom_angstrom": {"within 5 Å": 0.39, "beyond": 0.42}, "included_correction_for_periodic_images_eV": 0.0, "near_atoms_angstrom": {"Cl232": [0.61, 0.1, -0.81], "Si8": [-0.61, -0.1, 0.81], "Si4": [-1.75, 1.92, 0.63], "Si19": [0.78, -0.08, 2.69], "Si9": [-1.79, -2.12, 0.61], "O192": [-1.98, -0.22, -2.2], "O216": [-2.38, 2.04, -0.89], "O200": [2.56, -1.99, -0.59], "O219": [2.73, 1.88, -0.69], "O169": [0.82, -2.18, -2.6], "O184": [-2.62, -2.31, -0.81], "Si152": [-2.48, 1.31, -2.33], "O196": [0.89, 2.41, -2.64], "Si144": [1.74, -2.99, -1.54], "Si135": [1.84, 2.98, -1.47], "O173": [0.92, 3.76, -0.41], "Si13": [-3.23, 1.89, 2.48], "Si17": [-3.21, -2.02, 2.5], "O208": [2.26, -0.6, -4.06]}}], "higher_forms_with_the_passivant": {"charge 0": {"r²SCAN": [{"eV_higher": 0.88, "net_spin_moment_mu_B": 0, "new_bonds_angstrom": {"Si8–Cl232": 2.06, "Si11–O200": 1.63, "Si12–Si144": 2.4}, "broken_bonds_angstrom": {"Si11–Si12": 3.07, "Si144–O200": 3.33}}, {"eV_higher": 1.08, "net_spin_moment_mu_B": 0, "new_bonds_angstrom": {"Si6–Si135": 2.36, "Si8–Cl232": 2.07, "Si11–O219": 1.62}, "broken_bonds_angstrom": {"Si6–Si11": 3.08, "Si135–O219": 3.32}}]}}, "run_times": ["r²SCAN relaxation in our DFT code, 8 runs (230 to 231 atoms): 48 to 125 s each on 16 vCPUs (AMD EPYC).", "search of the defect's forms with the learned potential PET-MAD, 3 runs (230 to 231 atoms): 187 to 350 s each on 16 vCPUs (AMD EPYC, Intel Xeon).", "r²SCAN single point with a search for lower states in our DFT code, 5 runs (230 to 231 atoms): 91 to 137 s each on 16 vCPUs (AMD EPYC).", "r²SCAN rough single points on the proposed forms in our DFT code, 3 runs (230 to 231 atoms): 26 to 67 s each on 16 vCPUs (AMD EPYC).", "HSE06 relaxation in our DFT code, 4 runs (230 to 231 atoms): 167 to 400 s each on 16 vCPUs (AMD EPYC).", "HSE06 single point with a search for lower states in our DFT code, 2 runs (231 atoms): 29 to 36 s each on one H100.", "HSE06 single point with a search for lower states in our DFT code, 3 runs (230 atoms): 28 to 34 s each on one H200.", "HISS single point with a search for lower states in our DFT code, 3 runs (230 atoms): 44 to 73 s each on one H200.", "HISS single point with a search for lower states in our DFT code, 2 runs (231 atoms): 45 to 59 s each on one H100.", "TASK single point with a search for lower states in our DFT code, 4 runs (230 to 231 atoms): 85 to 181 s each on 16 vCPUs (AMD EPYC).", "relaxations with a learned potential, and not DFT, 2 runs (231 atoms): 5 to 9 s each on one shared H100.", "HSE06 relaxation in our DFT code (231 atoms): 14 s on one H100.", "r²SCAN relaxation in our DFT code (231 atoms): 11 s on one H100."]}